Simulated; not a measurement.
{"formula": "ScCrN2", "space_group": "R-3m", "property": "surface energy and band edges", "of": {"face": "(1 0 -1 1)", "termination": "half a plane of N, with half a plane of Cr at 0.67 Å, half a plane of N at 1.34 Å and Sc at 1.98 Å beneath it as cut"}, "method": {"name": "r²SCAN on a slab, with HSE06 for the band edges that are marked so", "program": "dft", "known_error": "Magnets with a gap are untested, and on ten faces of other crystals ionisation energies were on average 0.8 eV too low in r²SCAN and 0.4 eV off in HSE06, and up to 1.7 and 1.1 too low."}, "notes": ["The slab was started in the crystal's magnetic order, and no other was tried at the face.", "The band edges are the crystal's own, and leave out the face's states in the gap.", "The moments are sizes, for each element's outermost atoms, however deep those lie. Each is within a sphere whose radius is about 0.4 of its atom's shortest bond, so a change in that bond at the face changes the value by that alone.", "The cut isn't flat, but goes round some atoms.", "The slab's atoms weren't shaken in DFT, so any distortion that orders the orbitals at the face may have been missed. In our tests with a U on six faces whose ions have a choice of orbitals, shaking lowered two surface energies, by 12 and 23%.", "The slab is bare and stoichiometric. A learned potential (PET-OMat) chose its cut and starting positions, from which r²SCAN relaxed it, with its middle held. A reconstruction may have been missed.", "The remaining notes are on the crystal's structure and ground state.", "r²SCAN can choose the wrong magnetic order, or give one to a crystal that really has none."], "caution": "The crystal's structure or ground state is in some doubt; see the notes after the results.", "structure": {"cell": {"a": 3.064, "c": 14.709}, "sites": [["Sc", "3a", 0, 0, 0], ["Cr", "3b", 0, 0, 0.5], ["N", "6c", 0, 0, 0.2449]], "relaxed_in": "r²SCAN", "starting_structure": "a calculated one from the Alexandria database", "slab": {"atoms": 96, "thickness_A": 15.7, "surface_cell": {"a": 6.12, "b": 9.97, "gamma": 90.0}}}, "values": {"surface_energy_J_per_m2": 2.92, "ionisation_energy_eV": 4.65, "electron_affinity_eV": 3.27, "ionisation_energy_hse06_eV": 5.48, "electron_affinity_hse06_eV": 3.01, "gap_at_face_eV": 0.48, "empty_surface_states_below_conduction_bottom_eV": 0.9, "tensile_surface_stress_averaged_over_directions_N_per_m": 2.3, "outer_atoms_move_out_from_slab_middle_A": {"N": -0.24}, "moment_within_spheres_of_topmost_atoms_μB": {"Cr": 1.36}, "their_moment_within_spheres_in_the_crystal_μB": {"Cr": 2.31}}, "ground_state": {"method": "r²SCAN", "program": "dft", "energy_above_hull_meV_per_atom": 0, "magnetic_order": "antiferromagnetic"}, "notes_on_the_results": {"notes": ["The cut breaks 19.7 Sc–N (2.18 to 2.21 Å), 13.1 Cr–N (2.11 Å) and 13.1 Sc–Sc (3.06 to 3.07 Å) bonds per nm², besides 19.7 Sc–Cr (3.00 to 3.04 Å) and 6.6 Cr–Cr (3.03 Å) contacts, for the two new faces together.", "Another cut of this face gives 2.55 J/m².", "Another cut of this face gives 2.7 J/m².", "The remaining notes are on the crystal's structure and ground state.", "A non-collinear magnetic order, of which none was calculated, is likely to be lower.", "In its magnetic order, a distortion shifts atoms by up to 0.04 Å, which is averaged out in the structure that is given.", "Without a U, the gap in r²SCAN of a compound with moments on an open d shell can be several times too narrow."]}, "run_times": {"this_property": ["The learned potential PET-OMat, first guess at the structure, which DFT may not use (16 atoms): 10 s on 4 vCPUs (AMD EPYC).", "The learned potential PET-OMat, screening and relaxations of candidate slabs, 4 runs: from 39 s (at most 96 atoms, 1 face) to 2.3 min (at most 96 atoms, 9 faces) on 16 vCPUs, summing to 5.8 min.", "r²SCAN relaxation in a fixed cell, 12 runs (spin-polarised, cell with vacuum): from 53 s (48 atoms, 9 k-points, 5 steps) to 9.6 min (96 atoms, 12 k-points, 6 steps) on 16 vCPUs, summing to 40 min.", "r²SCAN single point, 20 runs (spin-polarised): from 11 s (16 atoms, 195 k-points) to 5.1 min (96 atoms, 18 k-points, cell with vacuum) on 16 vCPUs, summing to 32 min.", "r²SCAN single point (16 atoms, 96 k-points, spin-polarised): 23 s on 4 vCPUs (Intel Xeon).", "r²SCAN single point with band energies, 6 runs (spin-polarised, cell with vacuum): from 2.6 min to 8.5 min (both of those: 96 atoms, 18 k-points, bands at 22 k-points) on 16 vCPUs, summing to 31 min.", "r²SCAN single point with band energies (16 atoms, 48 k-points, bands at 1 k-point, spin-polarised): 13 s on 4 vCPUs (Intel Xeon).", "HSE06 single point with band energies (16 atoms, 48 k-points, bands at 8 k-points, spin-polarised): 85 s on 16 vCPUs (Intel Xeon).", "HSE06 single point, 6 runs (spin-polarised, cell with vacuum): from 1.8 min (48 atoms, 4 k-points) to 13 min (64 atoms, 8 k-points) on 16 vCPUs, summing to 50 min.", "Together these used 43 vCPU-hours.", "These runs were for 6 cuts of its faces together."]}}